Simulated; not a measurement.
{"formula": "Mo3CrGa2C2", "space_group": "P3m1", "property": "electric field gradients and quadrupole couplings", "method": {"name": "r²SCAN", "program": "dft", "known_error": "In our tests on 74 crystals, none a known magnet or with a U, 83 quadrupole couplings lay typically 10% from the measured ones, but small ones can be far off, and in four salts with nearly degenerate d orbitals Fe's Mössbauer splittings were mostly 1.6 to 3 times too large."}, "notes": ["The gradients are for atoms at rest. Vzz is the tensor's principal value of largest size. A coupling is the size of eQVzz/h, for the isotope's tabulated quadrupole moment Q (Stone, IAEA, INDC(NDS)-0833, 2021). A site's number counts its element's sites in the structure's order.", "The gradients are those of the magnetic state, whose order, uneven filling of the orbitals or slight distortion can give a site a gradient or an asymmetry that the structure's symmetry forbids. Where it makes a site's atoms differ, the largest is given. An NQR line leaves out the hyperfine field of that order, which would split it.", "The remaining notes are on the crystal's structure and ground state.", "r²SCAN puts the magnetic metals Cr, Fe and Co too low in energy beside many of their compounds, so one that has been made can seem unstable, most of all where that element is among its competing phases.", "r²SCAN can give a metal moments that are too large, or that the real one lacks, and can choose the wrong order."], "caution": "Some of these results are doubtful; see the notes after them.", "structure": {"cell": {"a": 3.029, "c": 13.014}, "sites": [["Mo", "1a", 0, 0, 0], ["Mo", "1a", 0, 0, 0.3229], ["Mo", "1b", "1/3", "2/3", 0.505], ["Cr", "1b", "1/3", "2/3", 0.83], ["Ga", "1a", 0, 0, 0.6688], ["Ga", "1b", "1/3", "2/3", 0.1615], ["C", "1c", "2/3", "1/3", 0.4145], ["C", "1c", "2/3", "1/3", 0.906]], "relaxed_in": "r²SCAN", "starting_structure": "a calculated one from the Open Quantum Materials Database"}, "values": {"sites": {"Mo1": {"Vzz_1e21_V_per_m2": 2.39, "asymmetry": 0.0, "isotope": "95Mo", "quadrupole_coupling_size_MHz": 1.27, "highest_NQR_line_MHz": 0.381}, "Mo2": {"Vzz_1e21_V_per_m2": 1.67, "asymmetry": 0.0, "isotope": "95Mo", "quadrupole_coupling_size_MHz": 0.886, "highest_NQR_line_MHz": 0.266}, "Mo3": {"Vzz_1e21_V_per_m2": -1.69, "asymmetry": 0.0, "isotope": "95Mo", "quadrupole_coupling_size_MHz": 0.899, "highest_NQR_line_MHz": 0.27}, "Cr": {"Vzz_1e21_V_per_m2": 1.39, "asymmetry": 0.0, "isotope": "53Cr", "quadrupole_coupling_size_MHz": 5.04, "highest_NQR_line_MHz": 2.52}, "Ga1": {"Vzz_1e21_V_per_m2": -13.7, "asymmetry": 0.0, "Vzz_axis": "along c", "isotope": "69Ga", "quadrupole_coupling_size_MHz": 56.6, "highest_NQR_line_MHz": 28.3}, "Ga2": {"Vzz_1e21_V_per_m2": -12.6, "asymmetry": 0.0, "Vzz_axis": "along c", "isotope": "69Ga", "quadrupole_coupling_size_MHz": 52.2, "highest_NQR_line_MHz": 26.1}, "C1": {"Vzz_1e21_V_per_m2": 0.02}, "C2": {"Vzz_1e21_V_per_m2": 0.07, "asymmetry": 0.0}}}, "ground_state": {"method": "r²SCAN", "program": "dft", "energy_above_hull_meV_per_atom": 23, "magnetic_order": "ferromagnetic", "kind_of_order_is_decided_in_this_method": false}, "notes_on_the_results": {"notes": ["By Löwdin's projections, Ga1's p orbital along the axis of Vzz holds 0.97 electrons, and the two across it 0.62 each on average; Ga2's p orbital along the axis of Vzz holds 0.95 electrons, and the two across it 0.64 each on average. These counts move charge from anions to cations, so they compare only between sites with like neighbours, and to about 0.03 electron. In our tests such counts followed large changes of a gradient, but not always those of about 10%.", "At Mo1, Mo2, Mo3, Cr, C1 and C2, a coarser mesh of k-points may change the gradient by up to a quarter, or by 0.04 × 10²¹ V/m² where it is small.", "At C1 the asymmetry comes out as 0.00. Only Vzz is given as a value, and it shows only that the gradient is near zero, since in a metal so small a one may be mostly the k-mesh's noise.", "The remaining notes are on the crystal's structure and ground state.", "The magnetic order is undecided, since the lowest states are too close to rank with confidence."]}, "run_times": {"this_property": ["r²SCAN single point with electric field gradients, 2 runs (8 atoms, spin-polarised): 70 s (1,764 k-points) and 82 s (4,500 k-points) on 16 vCPUs (AMD EPYC).", "r²SCAN single point (8 atoms, 1,024 k-points, spin-polarised): 21 s on 16 vCPUs (AMD EPYC).", "Together these used 46 vCPU-minutes."]}}